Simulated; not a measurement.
{"formula": "LaNiPt", "space_group": "P-6m2", "property": "magnetic ground state among collinear orders", "method": {"name": "r²SCAN", "program": "dft", "known_error": "On metals of V to Ni other than oxides and halides in our tests, it told rightly whether a magnet has a net moment or is an antiferromagnet in 82 of 96, made strong magnets' net moments 14% too large on average, and gave moments to 13 of 22 that have no magnetic order. Its competing phases and elements may have used any of our builds. Put on one zero, their energies agreed within 0.13 meV per atom in nine of ten, but about one magnetic run in fifty ended in another state."}, "notes": ["The moments are spins alone, and a site's is that within a sphere whose radius is about 0.4 of its atom's shortest bond.", "The values with spin–orbit coupling rest on a further run, with no atom moved and the spins started along c. All the others leave it out.", "Plain r²SCAN's moments in the antiferromagnetic metals that we tested were about right where the measured ones are large, but 1 to 2 μB too high where those are about 2 μB or less. Plain r²SCAN also gives moments, small or large, to many metals that have no magnetic order."], "caution": "Some of these results are doubtful; see the notes after them.", "values": {"magnetic_order": "antiferromagnetic", "kind_of_order_is_decided_in_this_method": true, "net_moment_μB_per_formula_unit": 0.0, "site_moments_μB": {"Ni": [0.57, -0.57], "Pt": [0.15, -0.15]}, "with_spin_orbit": {"sizes_of_spin_moments_μB": {"Ni": 0.54, "Pt": 0.15}}, "without_it_on_the_same_k_points": {"sizes_of_spin_moments_μB": {"Ni": 0.58, "Pt": 0.16}}, "list_of_orders": [{"order": "the ground state's order (spins opposed in all of the Ni–Ni pairs at 4.08 Å and none at 4.24 Å)", "energy_meV_per_magnetic_atom": -5.5}, {"order": "parallel spins", "energy_meV_per_magnetic_atom": 0}, {"order": "spins opposed in all of the Ni–Ni pairs at 4.08 Å and 1/3 at 4.24 Å (0.2 to 0.5 μB on Ni)", "energy_meV_per_magnetic_atom": 12.2}, {"order": "spins opposed in all of the Ni–Ni pairs at 4.08 Å and 2/3 at 4.24 Å (0.2 μB on Ni)", "energy_meV_per_magnetic_atom": 28}]}, "structure": {"cell": {"a": 4.238, "c": 4.077}, "sites": [["La", "1a", 0, 0, 0], ["Ni", "1d", "1/3", "2/3", 0.5], ["Pt", "1f", "2/3", "1/3", 0.5]], "relaxed_in": "r²SCAN", "starting_structure": "a calculated one from the Alexandria database"}, "ground_state": {"method": "r²SCAN", "program": "dft", "energy_above_hull_meV_per_atom": 68}, "notes_on_the_results": {"notes": ["By their coarse meshes of k-points, the list's energies can be several meV off.", "Spins are opposed in all of the Ni–Ni pairs at 4.08 Å and in none at 4.24 Å. The spins form alternating (001) layers, 4.1 Å apart.", "This is the lowest state found from seven collinear starts. The list's distances and energies, per Ni, are from rougher runs with fewer k-points, on the structure relaxed from parallel spins. With the full k-points, and relaxed only where that promised a gain, this state lies 6.4 meV per Ni below parallel spins. Relaxing this order promised next to no gain, so its structure is the one to which the parallel start relaxed. The list leaves out further states, from +30 up.", "Spin–orbit coupling takes the ground state's density of states at the Fermi level from 0.47 to 0.58 per eV per atom."]}}